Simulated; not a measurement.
{"formula": "Y3Ni2Sn3", "space_group": "Cmcm", "property": "orbital make-up of the electronic states", "method": {"name": "r²SCAN, with Löwdin's projections of the states", "program": "our DFT code", "known_error": "In our tests on 61 crystals, our DFT code and VASP agreed within 0.05 eV on a centre and 1 point on a share nine times in ten, but another choice of orbitals often changes a share by 10 to 60% of itself, and typically moves a centre by 0.1 eV, or by 0.3 for an early metal's d and 0.7 for a metal's p."}, "notes": ["Our DFT code projects the states on free atoms' orbitals, made orthogonal by Löwdin's method, and our own script averages over energy, so counts and shares are approximate.", "A shell's centre is the mean energy of the middle 80% of its filled states, over all its element's atoms, and its marks are the means around their 10% and 90% points. Its count includes its share of the bonds, so a formally empty shell has one too.", "Energies are from the Fermi level, and states are counted down to −12 eV, or −17 for Y 4d, Sn 5s and Sn 5p. A shell may have gaps between its marks, so its centre is a mean and needn't be a level. Weight in a distant band can pull a mark far out, and the centre too.", "Densities of states are of both spins, and are converged to about 5%, except beside narrow peaks and in dips. Those at the Fermi level are averaged over about 0.1 eV, so beside a steep edge they take in its tail.", "The rest of the states lies in shells that aren't named, such as most elements' outer s, or in no orbital, as between the atoms. Most metals' empty p shells aren't projected on, so their neighbours' counts and shares take in part of that weight.", "The d shell of Y is wide enough to take in part of the neighbours' states, so its weight in the filled states and at the Fermi level can be too high.", "These states are calculated without spin–orbit coupling, which would split Sn 5p."], "structure": {"cell": {"a": 4.416, "b": 10.758, "c": 14.88}, "sites": [["Y", "4c", 0, 0.1416, 0.25], ["Y", "8f", 0, 0.42, 0.11], ["Ni", "8f", 0, 0.2952, 0.605], ["Sn", "4c", 0, 0.8445, 0.25], ["Sn", "8f", 0, 0.1328, 0.0373]], "relaxed_in": "r²SCAN", "starting_structure": "a calculated one from the Alexandria database"}, "values": {"filled_shells": {"Y 4d": {"electrons_per_atom": 2.1, "centre_eV": -2.22, "lower_mark_eV": -6.5, "upper_mark_eV": -0.4}, "Ni 3d": {"electrons_per_atom": 8.9, "centre_eV": -1.83, "lower_mark_eV": -2.8, "upper_mark_eV": -1.0}, "Sn 5s": {"electrons_per_atom": 1.4, "centre_eV": -7.84, "lower_mark_eV": -9.4, "upper_mark_eV": -4.4}, "Sn 5p": {"electrons_per_atom": 3.1, "centre_eV": -2.72, "lower_mark_eV": -5.1, "upper_mark_eV": -0.8}}, "states_at_the_fermi_level_per_eV_per_atom": 0.37, "mean_states_per_eV_per_atom_in_ranges_from_the_fermi_level": {"−1.5 to 0 eV": 0.82, "−0.3 to 0 eV": 0.38, "0 to 0.3 eV": 0.42, "0 to 1.5 eV": 0.56}, "shares_at_the_fermi_level_percent": {"Y 4d": 50, "Ni 3d": 23, "Sn 5p": 20, "Sn 5s": 2, "the rest": 6}, "states_at_the_fermi_level_per_eV_per_atom_of_its_element": {"Y 4d": 0.49, "Ni 3d": 0.34, "Sn 5s": 0.016, "Sn 5p": 0.2}}, "ground_state": {"method": "r²SCAN", "program": "our DFT code", "energy_above_hull_meV_per_atom": 2, "magnetic_order": "none"}, "notes_on_the_results": {"notes": ["Within 1.5 eV of the Fermi level the density of states, per eV and atom and averaged over about 0.1 eV, is highest (1.88) at the lower end of that range. Within 1.5 eV of the Fermi level it is lowest (0.26) at +0.95 eV."]}, "run_times": {"this_property": ["Our DFT code, r²SCAN single point with density of states (16 atoms, 243 k-points, 1,280-point k-mesh for the density of states): 69 s on 16 vCPUs (AMD EPYC)."]}}